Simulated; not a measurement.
{"film": "amorphous InGaZnO₄ of low density (5.53 g/cm³)", "defect": "none", "method": "Plane-wave PAW DFT in VASP 6.6.1, with the potentials In_d, Ga_d_GW, Zn, O and H, at 450 eV, in a periodic amorphous cell of about 72 metal atoms, made self-consistent at the one k-point (¼, ¼, ¼). Each run begins with a rough one in PBEsol, which in a charged cell gives a BRMIX warning, as it starts from neutral atoms. Every run is a single point at a structure that r²SCAN relaxed in our DFT code, in a cell that a learned potential had quenched. r²SCAN and LAK are meta-GGAs, and HSE06 is a screened hybrid. A shift is a core electron's binding energy, as XPS sees it, less its element's mean in the perfect cell. An initial-state shift has no hole, and is that of the depth of r²SCAN's 1s level, for the metals too. A shift with the hole comes from the cost in total energy of taking an electron from one atom's O 1s, In 3d, Ga 2p or Zn 2p shell and out of the cell, while the valence electrons relax, without spin, and the atoms and the other core electrons are held. That cost less the 1s level's depth is set against its mean over eight O, or two atoms of that metal, drawn at random from the perfect cell, and the difference is added to the initial-state shift. So a cell's drawn atoms of one element have the same mean shift in every method, and the methods' agreement on the metals is partly by construction. The crystals were relaxed in r²SCAN in VASP, and then run likewise. In, Ga and Zn count as bonded to O within 2.65, 2.35 and 2.5 Å, and to H within 2.45, 2.2 and 2.25, and H to O within 1.3.", "film's_making": "The film is modelled by 8 cubic, periodic and stoichiometric cells of 168 atoms, with no surface and no hydrogen of their own. A learned potential cooled each from a melt, at 10 K/ps from 1,900 to 700 K, in a swollen box that it then released, which left it less dense, with wider voids. r²SCAN relaxed the cells to zero pressure, though a cube keeps a shear stress of about 1 GPa, and aged them: it put a vacancy (neutral, and +2) or a proton at each O, or a hydride beside each metal atom, relaxed, undid that and relaxed again, and kept any form that was over 0.04 eV lower with no O–O or metal–metal bond. A wider search can still find lower ones. A sputtered or ALD film isn't made so, and its structure may differ.", "known_errors": "An initial-state shift can have the wrong sign beside a defect: in our first 450 or so defects, r²SCAN's hole added 0.4 to 1.0 eV at a hydroxyl, and took 0.3 to 1.0 eV from a metal with trapped electrons, 0.2 ± 0.1 from a hydride's metal and 0.1 ± 0.2 from an O beside a vacancy. Beside a charged defect that was alone, with no free carriers, the shifts would be roughly 0.2 eV higher for each positive charge and lower for each negative one, which can be 100% of them, and that isn't added. The few drawn atoms leave the zero of the shifts with a hole unsure by about 0.04 eV, or 8% of a shift of 0.5 eV. In five defects' cells, a cutoff of 600 eV or four k-points moved r²SCAN's shifts by at most 0.01 eV, or 2% of their mean size. Between gases, such shifts were within about 5% of those of PySCF with all electrons, though each metal had only two or three gases. No larger cell was tried, and no second code has repeated a film.", "lab_check": "Against hydroxyls' measured O 1s shifts in eight crystalline hydroxides and oxyhydroxides, r²SCAN's were 14% (0.16 eV) off on average, mostly too small, which passes our bar of 25%. LAK's and HSE06's were 12% off. In amorphous InGaZnO₄, ZnGa₂O₄ and ZnAl₂O₄, seven separations of O 1s from a metal's line, less the same in that metal's own oxide, were 92% (0.23 eV) off in r²SCAN, which misses that bar, though the sources themselves scatter by 0.1 to 0.3 eV. The shifts of metal–metal bonds in GaSe and InSe had the right sign and were 33% too small, but are too few for a test. No shift at a vacancy or a hydride was checked.", "series": "XPS shifts: perfect cells of amorphous InGaZnO₄ of low density (5.53 g/cm³)", "cell": {"name": "cell 4", "atoms": "In24 Ga24 Zn24 O96", "side_Å": 13.16, "film's_density_g/cm³": 5.53}, "atoms": [{"line": "In 3d of atom 0", "neighbours": "O at 2.04, 2.06, 2.15, 2.20, 2.53 and 2.59 Å; nearest metal Zn at 2.98 Å", "initial-state_shift_in_r²SCAN_eV": 0.14, "shift_with_the_hole_eV": {"r²SCAN": 0.11, "LAK": 0.12, "HSE06": 0.11}}, {"line": "In 3d of atom 7", "neighbours": "O at 2.07, 2.10, 2.13, 2.21 and 2.23 Å; nearest metal Ga at 3.09 Å", "initial-state_shift_in_r²SCAN_eV": -0.1, "shift_with_the_hole_eV": {"r²SCAN": -0.06, "LAK": -0.07, "HSE06": -0.06}}, {"line": "Ga 2p of atom 38", "neighbours": "O at 1.82, 1.86, 1.90 and 1.91 Å; nearest metal In at 3.03 Å", "initial-state_shift_in_r²SCAN_eV": 0.22, "shift_with_the_hole_eV": {"r²SCAN": 0.21, "LAK": 0.24, "HSE06": 0.23}}, {"line": "Ga 2p of atom 42", "neighbours": "O at 1.81, 1.84, 1.86 and 1.87 Å; nearest metal Zn at 2.88 Å", "initial-state_shift_in_r²SCAN_eV": -0.34, "shift_with_the_hole_eV": {"r²SCAN": -0.33, "LAK": -0.36, "HSE06": -0.35}}, {"line": "Zn 2p of atom 49", "neighbours": "O at 1.88, 2.01, 2.02 and 2.06 Å; nearest metal Ga at 2.81 Å", "initial-state_shift_in_r²SCAN_eV": 0.01, "shift_with_the_hole_eV": {"r²SCAN": -0.01, "LAK": 0.0, "HSE06": -0.02}}, {"line": "Zn 2p of atom 70", "neighbours": "O at 1.89, 1.94, 2.02 and 2.06 Å; nearest metal In at 3.06 Å", "initial-state_shift_in_r²SCAN_eV": 0.03, "shift_with_the_hole_eV": {"r²SCAN": 0.05, "LAK": 0.04, "HSE06": 0.06}}, {"line": "O 1s of atom 79", "neighbours_(and_how_many_O_each_metal_has)": "In at 2.06 Å (6 O), In at 2.14 Å (5 O), In at 2.16 Å (6 O), In at 2.42 Å (6 O)", "initial-state_shift_in_r²SCAN_eV": -0.07, "shift_with_the_hole_eV": {"r²SCAN": -0.32, "LAK": -0.33, "HSE06": -0.3}}, {"line": "O 1s of atom 89", "neighbours_(and_how_many_O_each_metal_has)": "Ga at 1.83 Å (4 O), Zn at 1.96 Å (4 O), In at 2.06 Å (5 O)", "initial-state_shift_in_r²SCAN_eV": -0.26, "shift_with_the_hole_eV": {"r²SCAN": -0.23, "LAK": -0.26, "HSE06": -0.25}}, {"line": "O 1s of atom 100", "neighbours_(and_how_many_O_each_metal_has)": "Ga at 1.87 Å (4 O), Zn at 2.01 Å (4 O), In at 2.14 Å (5 O), In at 2.43 Å (5 O)", "initial-state_shift_in_r²SCAN_eV": 0.95, "shift_with_the_hole_eV": {"r²SCAN": 0.87, "LAK": 0.87, "HSE06": 0.9}}, {"line": "O 1s of atom 111", "neighbours_(and_how_many_O_each_metal_has)": "Ga at 1.84 Å (4 O), Ga at 1.87 Å (4 O), In at 2.18 Å (6 O)", "initial-state_shift_in_r²SCAN_eV": 0.11, "shift_with_the_hole_eV": {"r²SCAN": 0.27, "LAK": 0.3, "HSE06": 0.27}}, {"line": "O 1s of atom 115", "neighbours_(and_how_many_O_each_metal_has)": "Ga at 1.83 Å (4 O), In at 2.13 Å (5 O), In at 2.13 Å (5 O)", "initial-state_shift_in_r²SCAN_eV": -0.38, "shift_with_the_hole_eV": {"r²SCAN": -0.36, "LAK": -0.35, "HSE06": -0.35}}, {"line": "O 1s of atom 121", "neighbours_(and_how_many_O_each_metal_has)": "Ga at 1.84 Å (4 O), Zn at 1.96 Å (4 O), In at 2.15 Å (5 O)", "initial-state_shift_in_r²SCAN_eV": -0.34, "shift_with_the_hole_eV": {"r²SCAN": -0.37, "LAK": -0.39, "HSE06": -0.4}}, {"line": "O 1s of atom 130", "neighbours_(and_how_many_O_each_metal_has)": "Ga at 1.86 Å (4 O), Zn at 1.94 Å (4 O), In at 2.32 Å (6 O), In at 2.40 Å (6 O)", "initial-state_shift_in_r²SCAN_eV": 0.02, "shift_with_the_hole_eV": {"r²SCAN": -0.01, "LAK": -0.01, "HSE06": -0.03}}, {"line": "O 1s of atom 136", "neighbours_(and_how_many_O_each_metal_has)": "Ga at 1.85 Å (4 O), Ga at 1.87 Å (4 O), Zn at 1.96 Å (4 O)", "initial-state_shift_in_r²SCAN_eV": 0.46, "shift_with_the_hole_eV": {"r²SCAN": 0.63, "LAK": 0.65, "HSE06": 0.65}}], "initial-state_shifts_of_all_its_atoms_in_r²SCAN_eV": {"In": {"atoms": 24, "standard_deviation": 0.2, "least": -0.43, "most": 0.33, "mean_by_neighbours,_where_three_or_more_have_them": {"the 16 with 5 O": -0.03, "the 8 with 6 O": 0.07}}, "Ga": {"atoms": 24, "standard_deviation": 0.34, "least": -0.94, "most": 0.47, "mean_by_neighbours,_where_three_or_more_have_them": {"the 22 with 4 O": 0.02}}, "Zn": {"atoms": 24, "standard_deviation": 0.38, "least": -0.7, "most": 0.68, "mean_by_neighbours,_where_three_or_more_have_them": {"the 22 with 4 O": 0.04}}, "O": {"atoms": 96, "standard_deviation": 0.39, "least": -0.84, "most": 0.95, "mean_by_neighbours,_where_three_or_more_have_them": {"the 10 with Ga2Zn": 0.16, "the 4 with GaZn2": -0.49, "the 10 with In2Ga": -0.08, "the 7 with In2GaZn": 0.32, "the 4 with In2Zn": -0.4, "the 4 with In2Zn2": 0.04, "the 5 with In3": -0.49, "the 3 with In3Zn": 0.09, "the 10 with InGa2": 0.36, "the 15 with InGaZn": -0.23, "the 9 with InGaZn2": 0.07}}}, "mean_binding_energy_of_O_1s_less_a_metal_line's,_less_the_same_in_its_crystalline_oxide_eV": {"In 3d, against In₂O₃": {"r²SCAN": 0.22, "LAK": 0.22, "HSE06": 0.21}, "Ga 2p, against β-Ga₂O₃": {"r²SCAN": -0.29, "LAK": -0.27, "HSE06": -0.28}, "Zn 2p, against ZnO": {"r²SCAN": -0.35, "LAK": -0.32, "HSE06": -0.32}}, "mean_seconds_for_one_hole_on_16_vCPUs,_with_the_last_two_starting_from_r²SCAN's_orbitals": {"the start in PBEsol": 282, "r²SCAN": 451, "LAK": 543, "HSE06": 2907}, "run_times": ["r²SCAN ground state, with core levels and field gradients, in VASP (168 atoms): 605 s on 16 vCPUs (AMD EPYC).", "single points with a core hole in r²SCAN, then LAK, then HSE06, in VASP, 14 runs (168 atoms): 3,114 to 5,836 s each on 16 vCPUs (AMD EPYC, Intel Xeon).", "LAK ground state, with core levels and field gradients, in VASP (168 atoms): 904 s on 16 vCPUs (AMD EPYC).", "HSE06 ground state, with core levels and field gradients, in VASP (168 atoms): 3,163 s on 16 vCPUs (AMD EPYC)."]}